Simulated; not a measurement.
{"formula": "Pd5PtCu4", "space_group": "P4/mmm", "property": "electric field gradients and quadrupole couplings", "method": {"name": "r²SCAN", "program": "dft", "known_error": "In our tests on 74 crystals, none a known magnet or with a U, 83 quadrupole couplings lay typically 10% from the measured ones, but small ones can be far off, and in four salts with nearly degenerate d orbitals Fe's Mössbauer splittings were mostly 1.6 to 3 times too large."}, "notes": ["Spin–orbit coupling is left out, which can move the gradients at and beside Pt. In our tests it moved some heavy elements' by next to nothing, and Bi's in Bi₂Se₃ by over half.", "The gradients are those of the magnetic state, whose order, uneven filling of the orbitals or slight distortion can give a site a gradient or an asymmetry that the structure's symmetry forbids."], "caution": "Some of these results are doubtful; see the notes after them.", "structure": {"cell": {"a": 2.758, "c": 17.905}, "sites": [["Pd", "1a", 0, 0, 0], ["Pd", "2g", 0, 0, 0.1945], ["Pd", "2g", 0, 0, 0.3886], ["Pt", "1d", 0.5, 0.5, 0.5], ["Cu", "2h", 0.5, 0.5, 0.0972], ["Cu", "2h", 0.5, 0.5, 0.2914]], "relaxed_in": "r²SCAN", "starting_structure": "a calculated one from the Alexandria database"}, "values": {"sites": null}, "ground_state": {"method": "r²SCAN", "program": "dft", "energy_above_hull_meV_per_atom": 21, "magnetic_order": "antiferromagnetic", "kind_of_order_is_decided_in_this_method": false}, "notes_on_the_results": {"notes": ["The gradients are for atoms at rest. Vzz is the tensor's principal value of largest size, in 10²¹ V/m², and η its asymmetry. A site's number counts its element's sites in the structure's order. None is given as a value, since a gradient at Pt didn't settle.", "The gradient at Pt didn't settle, since its Vzz of about +0.19 changes by 0.56 on a coarser mesh of k-points.", "Vzz at other sites: Pd1 +0.02, Pd2 +0.16, Pd3 +0.32, Cu1 −0.87, Cu2 −0.50. Vzz at Pd1 and Pd2 is unsure, since it changes much with the k-points.", "At another element's site that isn't called unsure, a coarser mesh of k-points may change the gradient by up to a quarter, or by 0.04 × 10²¹ V/m² where it is small.", "The remaining notes are on the crystal's structure and ground state.", "The magnetic order is undecided, since the lowest states are too close to rank with confidence. DFT often gives a metal weak moments that the real one lacks, so this one's may not be real.", "The moments vanish in a run with spin–orbit coupling, so the magnetic order that is given may exist only without it."]}, "run_times": {"this_property": ["r²SCAN single point with electric field gradients, 2 runs (20 atoms, spin-polarised, 800 eV cutoff): 2.0 min (324 k-points) and 5.2 min (676 k-points) on 16 vCPUs (AMD EPYC)."]}}